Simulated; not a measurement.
{"formula": "La3AuZn3", "space_group": "Imm2", "property": "optical response and colour of a metal", "method": {"name": "r²SCAN", "program": "dft", "known_error": "In our tests on 21 metals, its reflectance near 633 nm missed the measured one by 4 percentage points in the median, but by 19 to 28 in copper, TiN and AuAl₂, and in an earlier test by 38 in VN."}, "notes": ["The spectrum is that of independent particles, without local fields or spin–orbit coupling. The free electrons' damping isn't calculated, but taken as 0.1 eV. The transitions between bands are smeared by 0.1 eV, and their lifetimes, which would smooth peaks and dips, are left out.", "A reflectance is a flat surface's at normal incidence, and the colour is that of its mirror reflection in daylight. They and ε are means over polarisations. The film is free-standing and has that mean ε, and the sunlight is AM1.5G. The sphere is far smaller than the wavelength, and a value for a range is a mean over photon energy.", "r²SCAN misplaces the f levels of La, so the transitions from or to them are unreliable.", "The lowest plasmon is taken as the first energy at which ε₁ rises through zero with an ε₂ under 2, or under 5 if that zero is sharp. The strongest peak of energy loss can lie far higher. Over 8 eV ε₁ often grazes zero, so the plasmon can be many eV wide, and another zero could have counted. Its energy hasn't been tested against measurement."], "caution": "The crystal's structure or ground state is in some doubt; see the notes after the results.", "values": {"unscreened_plasma_energy_of_free_electrons_eV": 2.99, "least_unscreened_plasma_energy_over_polarisations_eV": 2.42, "polarisation_of_plasmon_and_onset": "along b", "lowest_plasmon_eV": 12.0, "interband_onset_eV": null, "reflectance_percent": {"450 nm": 55, "550 nm": 65, "633 nm": 66, "650 nm": 67}, "permittivity_at_633_nm": {"ε1": -11, "ε2": 16}, "interband_ε2": {"0.5 eV": 89, "0.75 eV": 60, "1 eV": 50, "1.25 eV": 35, "1.5 eV": 26, "2 eV": 15, "3 eV": 6.5, "5 eV": 6.8}, "plasmonic_quality_−ε1/ε2_at_633_nm": 0.69, "colour_CIELAB": {"L*": 84, "a*": -1, "b*": 8, "C*": 8}, "sunlight_absorbed_by_an_opaque_piece_percent": 34, "daylight_through_a_10_nm_film_percent": 32, "width_of_hyperbolic_range_eV": 0.0, "absorption_of_a_small_sphere_in_water_um2_per_um3": {"400 to 700 nm": 27, "700 to 1350 nm": 4.2}, "mean_interband_ε2_from_800_to_2500_nm": 49}, "structure": {"cell": {"a": 3.81, "b": 4.597, "c": 20.301}, "sites": [["La", "2a", 0, 0, 0], ["La", "2a", 0, 0, 0.3778], ["La", "2b", 0, 0.5, 0.1859], ["Au", "2b", 0, 0.5, 0.6239], ["Zn", "2a", 0, 0, 0.5495], ["Zn", "2a", 0, 0, 0.8228], ["Zn", "2b", 0, 0.5, 0.7553]], "relaxed_in": "r²SCAN", "starting_structure": "a calculated one from the Alexandria database"}, "ground_state": {"method": "r²SCAN", "program": "dft", "energy_above_hull_meV_per_atom": 50, "magnetic_order": "none", "kind_of_order_is_decided_in_this_method": false}, "notes_on_the_results": {"notes": ["The free electrons' plasma energy is 2.99 eV (3.1 along a, 3.4 along b and 2.4 along c). The plasmon is given for light polarised along b, where the crystal conducts best. That polarisation's ε₁ first rises through zero at 3.55 eV, but with an ε₂ of 5.1 that is too damped to count as a plasmon. The lowest zero that is sharp, or has little loss, is the plasmon at 12.00 eV.", "For light polarised along b, the ε₂ of the transitions between bands is already over 1 at 0.3 eV, the lowest energy that is looked at, so no onset is given. A clear window, in which it stays under 1 just above the plasmon, is looked for only where the plasmon lies under 5 eV.", "At 633 nm, depending on the polarisation, it reflects 68% along a, 63% along b and 68% along c, a contrast of 4 points by the unrounded values.", "The absorption of a small sphere of it in water has no strong, clear peak between 0.5 and 5 eV, but rises to 67 μm² per μm³ by 5 eV. The sphere's plasmon needs ε₁ near −3.5 and a small ε₂.", "From 3.62 eV to 5.11 eV, ε₁ is negative for one polarisation and positive for another, and that is the widest of several such stretches. But to count as hyperbolic it has to be larger in size than ε₂ in both, and no such range is 0.05 eV wide. Within that stretch it comes nearest at 4.64 eV, where ε is −1.7 + 6.5i along a, 1.9 + 7.0i along b and −0.35 + 6.3i along c.", "The remaining notes are on the crystal's structure and ground state.", "The magnetic order is undecided, since the lowest states are too close to rank with confidence."]}, "run_times": {"this_property": ["r²SCAN single point with independent-particle optics (7 atoms, 400 k-points, 132 bands, k·p interpolation between the k-points): 1.9 min on 4 vCPUs (AMD EPYC)."]}}